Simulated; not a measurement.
{"property": "adsorption energy", "adsorbate": "OH", "adsorbate_name": "hydroxyl radical", "adsorbate_formula": "HO", "surface": "a free monolayer of WSe₂", "series": ["Adsorption of OHx on a free monolayer of WSe₂, changing the number of H", "Adsorption of the radicals CH3, NH2, OH and F on a free monolayer of WSe₂, changing the element", "Adsorption of OH on layered materials, changing the material"], "definition": "The energy of the slab with one adsorbate, less those of the relaxed clean slab and the free adsorbate, so that a negative one means binding. It has no zero-point, thermal or spin–orbit term.", "method": "Plane-wave PAW DFT, with a dipole correction and Gaussian smearing of 0.01 eV, extrapolated to none. r²SCAN+rVV10 relaxed the slabs at a cutoff of 570 eV with a shifted 2×2 mesh. rev-vdW-DF2, RPBE-D3, HSE06-D3 and ωB97M-V are self-consistent single points on those structures, at 510 eV (570 for ωB97M-V). D3 is the dftd3 library's, with zero damping for RPBE and Becke–Johnson damping for HSE06. The free adsorbate is in a box, at Γ. The DFT code's cutoffs are the middle of a smooth edge, and its single points have its search for lower electronic states. Its runs with the adsorbate are spin-polarised, with the total moment held.", "slab": "The sheet has the bulk crystal's lattice, and one atom is held so that it can't drift. Its cell has 32 Se and 16 W, and one adsorbate on one side, which is 0.66 per nm².", "search": "The learned potential PET-MAD with D3 proposed poses from 80 starts and 24 further moves. DFT took a few steps in 9 trials, and went on to relax 4. The search was for the whole molecule, and didn't look for its reactions, whose products may lie much lower. Starts were put in contact, so a barrier may lie between the gas and a structure here.", "known_errors": "Against 9 measured energies of hydrocarbons, N₂ and CO on graphite or graphene, r²SCAN+rVV10 passed our check. It missed them by 0.01 eV on average (3% of their mean), and changes between like cases by 0.02 eV (7%). The other methods' errors in the energies were 6% in rev-vdW-DF2 and 6% in RPBE-D3. None of those adsorbates was a radical or a reactive fragment, so this case counts as unchecked. In 76 adsorptions of molecules on silicon and, less often, its oxide and nitride, mostly weak ones, the mean differences from our values corrected to CCSD(T) were 8% (0.05 eV) for r²SCAN+rVV10, 10% for rev-vdW-DF2, 12% for ωB97M-V, 15% for RPBE-D3 and 17% for HSE06-D3. In 70 random cases, two searches that were at least as thorough as this one differed by over 0.05 eV in five (by up to 1.2 eV, or about 50%), and in a sixth only one of them found a minimum with the molecule whole. So a lower structure is missed in a few per cent or more. In 25 cases, 1.3 to 2 times the area moved the energy by 0.02 eV on average (1%), and 0.19 at most. In 27 cases on nine crystalline faces, a slab half as thick again moved it by 0.01 eV on average (1%) and 0.08 at most, but on rutile TiO₂(110) the thickness moved it by up to 0.3 eV (12%).", "adsorption_energy_eV": {"r²SCAN+rVV10": -0.54, "rev-vdW-DF2": -0.81, "RPBE-D3": -0.61, "HSE06-D3": -0.42, "ωB97M-V": -0.27}, "agreement": "The 5 functionals agree on the sign. They span 0.54 eV, or 100% of r²SCAN+rVV10's value.", "in_r²SCAN+rVV10": {"geometry": {"about": "A bond here is a distance within 0.4 Å of the sum of two covalent radii, or 0.3 Å with H.", "binding": "Its O is bonded to 1 Se of the surface.", "bonds_to_the_surface": {"adsorbate O to surface Se (which had bonds to 3 W)": {"ang": [2.17], "bond_index_ICOBI": [0.43]}}, "height_of_its_lowest_O_over_the_outermost_Se_ang": 1.93, "its_most_changed_bonds_free_and_adsorbed_ang": {"O–H": [[0.973, 0.969]]}, "largest_move_in_the_slab_but_for_H_ang": {"Se": 0.03}, "shortest_distance_to_its_periodic_images_ang": 12.43}, "parts_of_the_energy_eV": {"straining_the_slab": 0.01, "straining_the_adsorbate": 0.0, "joining_the_two_in_those_shapes": -0.55}, "rVV10's_term_within_the_whole_eV": -0.1, "bader_charges_e": {"net_on_the_adsorbate's_atoms": -0.35, "at_its_closest_bonds_before_and_after": {"adsorbate O": [-0.56, -0.9], "surface Se (which had bonds to 3 W)": [-0.59, -0.32]}}, "dipole_of_the_free_adsorbate_debye": 1.64, "shift_of_the_vacuum_level_on_adsorption_eV": 0.06, "moments_muB": {"free_adsorbate": 1.0, "clean_slab": 0.0, "slab_with_the_adsorbate": 1.0, "of_which_on_the_adsorbate_by_hirshfeld": 0.5, "largest_on_an_atom_of_the_slab": {"Se": 0.18}}, "vibrations": {"about": "Harmonic and unscaled. The slab is fixed but for atoms bonded to the adsorbate (unless 6.5 or more times as heavy as their partner), so some modes are partly the slab's. The zero-point change is with all of it fixed. The adsorbed list has only modes with over 12% of their kinetic energy on the adsorbate. Modes against the surface are rough, and those under 100 cm⁻¹ aren't listed.", "free_per_cm": [3716], "adsorbed_per_cm": [3732, 785, 244, 182, 168], "change_of_zero_point_energy_on_adsorption_eV": 0.08}, "structure": {"about": "In Å, from the slab's nearest atom, with z along the outward normal.", "cell_ang": [[13.2, 0.0, 0.0], [-6.6, 11.431, 0.0], [0.0, 0.0, 20.0]], "adsorbate": ["O -0.92 -0.25 1.95", "H -0.13 -0.43 2.49"], "nearest_atoms_of_the_slab": ["Se 0.00 0.00 0.00", "Se -3.30 0.01 0.02", "Se -1.64 -2.86 0.02", "Se -1.63 2.87 0.03", "W -1.64 0.96 -1.63", "Se 1.67 -2.85 0.02", "W 0.01 -1.91 -1.64", "Se 3.32 0.01 0.02", "Se 1.67 2.87 0.02", "W 1.68 0.97 -1.66"]}}, "orbital_levels_from_the_vacuum_eV": {"about": "A thin slab's edges differ from a thick crystal's, and may be those of either face. An empty level within 1.2 eV of the vacuum is left out.", "r²SCAN+rVV10": {"clean_slab_over_the_whole_zone": {"highest_filled": -5.35, "lowest_empty": -3.65}, "free_adsorbate": {"highest_filled": -7.69, "lowest_empty": -5.34}, "clean_slab_on_the_mesh": {"highest_filled": -5.4, "lowest_empty": -3.58}, "with_the_adsorbate_on_the_mesh": {"highest_filled": -5.45, "lowest_empty": -4.48, "shares_of_those_on_the_adsorbate": [0.02, 0.4]}}, "HSE06": {"clean_slab_over_the_whole_zone": {"highest_filled": -5.48, "lowest_empty": -3.44}, "free_adsorbate": {"highest_filled": -8.82, "lowest_empty": -4.72}, "clean_slab_on_the_mesh": {"highest_filled": -5.54, "lowest_empty": -3.36}, "with_the_adsorbate_on_the_mesh": {"highest_filled": -5.58, "lowest_empty": -4.13, "shares_of_those_on_the_adsorbate": [0.0, 0.39]}}}, "runs_below": "They are those on the slab with its adsorbate, and any that ran out of memory. The references' had like inputs, and are left out with their warnings. The first steps were stopped after six on purpose, which the DFT code can call a failure.", "run_times": ["search for poses with the learned potential PET-MAD-S 1.6.0 and D3 (50 atoms): 368 s on 16 vCPUs (AMD EPYC).", "r²SCAN+rVV10 first steps from several poses in the DFT code, 2 runs (50 atoms): 1,220 to 1,272 s each on 8 vCPUs (AMD EPYC).", "r²SCAN+rVV10 relaxation, 3 runs (50 atoms): 330 to 371 s each on 8 vCPUs (AMD EPYC).", "r²SCAN+rVV10 forces at displaced structures, for vibrations, in the DFT code (50 atoms): 1,459 s on 8 vCPUs (AMD EPYC).", "r²SCAN+rVV10 single point (50 atoms): 587 s on 8 vCPUs (AMD EPYC).", "rev-vdW-DF2 and RPBE single points (50 atoms): 361 s on 8 vCPUs (AMD EPYC).", "HSE06 single point (50 atoms): 1,050 s on 16 vCPUs (AMD EPYC).", "run in the DFT code that needed more memory: 10,492 s on 16 vCPUs (Intel Xeon).", "ωB97M-V single point (50 atoms): 5,731 s on 32 vCPUs (Intel Xeon)."]}